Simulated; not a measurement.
{"formula": "TaPd8Au2", "space_group": "C2/m", "property": "Mössbauer parameters", "of": {"nucleus": "197Au"}, "method": {"name": "r²SCAN", "program": "dft", "known_error": "Those of linear gold(I) were 11 to 38% too small, and those of square-planar gold(III) up to 1.9 mm/s off, most of all where the measured one is near zero."}, "notes": ["Spin–orbit coupling is left out, which can move the gradients at and beside Ta and Au. In our tests it moved some heavy elements' by next to nothing, and Bi's in Bi₂Se₃ by over half.", "Where the asymmetry is near 1, the signs and Vzz's axis say little."], "structure": {"cell": {"a": 14.229, "b": 3.989, "c": 6.212, "beta": 104.83}, "sites": [["Ta", "2a", 0, 0, 0], ["Pd", "4i", 0.0876, 0, 0.4416], ["Pd", "4i", 0.1773, 0, 0.9101], ["Pd", "4i", 0.3689, 0, 0.8277], ["Pd", "4i", 0.4566, 0, 0.2689], ["Au", "4i", 0.275, 0, 0.3615]], "relaxed_in": "r²SCAN", "starting_structure": "a guess, made by putting other elements into another crystal's structure, and relaxing or resizing it with learned potentials"}, "values": {"sites": {"Au": {"isomer_shift_mm_per_s": null, "quadrupole_splitting_mm_per_s": 0.21, "Vzz_1e21_V_per_m2": 1.7, "asymmetry": 0.98}}}, "ground_state": {"method": "r²SCAN", "program": "dft", "energy_above_hull_meV_per_atom": 0, "magnetic_order": "none"}, "notes_on_the_results": {"notes": ["The parameters are for atoms at rest. Velocities are for the γ ray of 77.3 keV. The splitting has the sign of eQVzz, for the ground level's tabulated quadrupole moment Q of +547 mb (Stone, IAEA, INDC(NDS)-0833, 2021).", "At Au the isomer shift comes out as +1.01 mm/s.", "At Au, a coarser mesh of k-points changes the quadrupole splitting by 0.01 mm/s.", "At Au the asymmetry is so near 1 that the quadrupole splitting and Vzz have no sign.", "By Löwdin's projections in the DFT code, Au's d orbitals hold 9.72 electrons, and dxy + dx²−y² − (dxz + dyz)/2 − dz² is −0.02, with z along the axis of Vzz. These counts move charge from anions to cations, so they compare only between sites with like neighbours, and to about 0.03 electron. A positive imbalance makes Vzz more positive, but uneven p orbitals, which aren't counted, often outweigh it.", "The isomer shift is against a source in Pt, from the density at the nucleus by a straight line that is fitted to the measured shifts of 12 sites. It misses those by nearly a fifth of their range, so the shift isn't given as a value."]}, "run_times": {"this_property": ["r²SCAN single point with electric field gradients (11 atoms, 1,250 k-points): 47 s on 16 vCPUs (Intel Xeon).", "r²SCAN single point with electric field gradients on a coarser k-mesh as a check (11 atoms, 600 k-points): 62 s on 4 vCPUs (Intel Xeon).", "r²SCAN single point (11 atoms, 600 k-points): 26 s on 16 vCPUs (AMD EPYC).", "Together these used 24 vCPU-minutes."]}}